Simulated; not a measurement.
{"formula": "Gd2Ti2O7", "space_group": "Fd-3m", "property": "Bader charges", "method": {"name": "r²SCAN, with Bader's analysis of the density", "program": "our DFT code", "known_error": "In our tests on over 100 crystals, our DFT code's and VASP's mean charges of an element differed by 0.01 e in the median, and by about 0.3 e at most, in perchlorates, where our DFT code's match a calculation with all the electrons."}, "notes": ["Sites are numbered by element in the order of the structure's list, and are given only where an element's atoms differ by 0.05 e or more.", "A Bader charge is not an oxidation state: in a salt it's usually smaller, and in an alloy it also counts how the atoms share the space.", "Our own script averages the atoms' charges, and gives any maximum of the density on a bond between two like atoms of a non-metal or metalloid to those atoms.", "The remaining notes are on the crystal's structure and ground state.", "In a wide-gap oxide of Ti, V, Nb, Ta, Mo or W, the gap in r²SCAN is typically 0 to 15% below the measured edge of absorption, by our tests.", "r²SCAN can choose the wrong magnetic order, or give one to a crystal that really has none."], "caution": "The crystal's structure or ground state is in some doubt; see the notes after the results.", "structure": {"origin_choice": 2, "cell": {"a": 10.178}, "sites": [["Gd", "16c", 0, 0, 0], ["Ti", "16d", 0.5, 0.5, 0.5], ["O", "8a", 0.125, 0.125, 0.125], ["O", "48f", 0.4225, 0.125, 0.125]], "relaxed_in": "r²SCAN", "starting_structure": "a calculated one from the Materials Project"}, "values": {"mean_charges_e": {"Gd": 2.18, "Ti": 2.38, "O": -1.3}, "charges_of_unlike_sites_e": {"O1": -1.38, "O2": -1.29}, "mean_basin_volumes_Å3": {"Gd": 14.1, "Ti": 6.8, "O": 12.9}}, "ground_state": {"method": "r²SCAN", "program": "our DFT code", "energy_above_hull_meV_per_atom": 0, "magnetic_order": "antiferromagnetic"}, "notes_on_the_results": {"notes": ["The remaining notes are on the crystal's structure and ground state.", "Learned potentials relaxed some other structures of this formula and put them higher, and DFT didn't calculate them, so one may still be lower."]}, "run_times": {"this_property": ["Our DFT code, r²SCAN single point with Bader charges (22 atoms, 6×6×6 k-mesh, spin-polarised): 32 s on 16 vCPUs (AMD EPYC)."]}}